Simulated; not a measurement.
{"formula": "FeAl6", "space_group": "Cmcm", "property": "dilute substitutional solute", "of": {"solute": "Si"}, "method": {"name": "r²SCAN supercell, relaxed in a fixed cell and corrected for its strain", "program": "dft", "known_error": "In pure non-magnetic metals, plain r²SCAN missed 22 measured heats of solution by 0.13 eV on average and up to 0.5, 32 changes of volume by 0.6 Å³ and up to 3.8, with transition metals' the worst, and 18 bindings with a vacancy by 0.07 eV and up to 0.2, and all three heats at saturation were 0.3 to 0.7 eV too high; no compound was checked."}, "notes": ["One atom of Si took the place of one of Al or Fe in a supercell of 56 atoms that repeats every 9.8 Å, and the atoms were relaxed in the fixed cell. Each of four unlike sites was calculated.", "An element's sites are numbered in the order in which the structure lists them.", "The remaining notes are on the crystal's structure and ground state.", "r²SCAN puts the magnetic metals Cr, Fe and Co too low in energy beside many of their compounds, so one that has been made can seem unstable, most of all where that element is among its competing phases."], "values": {"replaces": "Al", "site": ["Al", "8e", 0.1767, 0, 0], "heat_of_solution_from_its_element_eV": 0.46, "chemical_potential_of_the_replaced_atom_for_that_heat_from_its_element_eV": 0.0, "heat_of_solution_at_saturation_eV": 0.59, "change_of_volume_Å3_per_solute_atom": -3.5}, "structure": {"cell": {"a": 7.38, "b": 6.408, "c": 8.682}, "sites": [["Fe", "4c", 0, 0.0386, 0.25], ["Al", "8e", 0.1767, 0, 0], ["Al", "8f", 0, 0.3524, 0.0984], ["Al", "8g", 0.1819, 0.7088, 0.25]], "relaxed_in": "r²SCAN", "starting_structure": "a calculated one from the Materials Project"}, "ground_state": {"method": "r²SCAN", "program": "dft", "energy_above_hull_meV_per_atom": 6, "magnetic_order": "none"}, "notes_on_the_results": {"notes": ["Its heat of solution on Al1 is 0.46 eV, counted from Si (space group Fd-3m). That is for the growth of the host that favours the solute most, with a chemical potential, counted from the element at 0 K, of 0.00 eV for Al, in equilibrium with elemental Al. The heat would be 0.50 eV on Al2, 0.82 eV on Al3 and 2.00 eV on Fe, in the growth that favours each. At saturation the heat on Al1 is 0.59 eV, with chemical potentials, counted from the elements at 0 K, of −0.13 eV for Si and 0.00 eV for Al, in equilibrium with elemental Al, solid Fe₄Al₁₃ from the Materials Project and solid Fe₃Al₉Si (structure by analogy). That heat depends on how stable solid Fe₃Al₉Si really is, for which only a predicted structure was used. The higher the heat at saturation, the less dissolves.", "With the Si on Al1, relaxing moves the nearest atoms: 2 Fe by 0.09 Å inwards; 9 Al by 0.02 Å inwards on average. The Si stays on the site, and as nearest neighbours has 2 Fe at 2.46 Å and 9 Al at 2.60 to 2.87 Å. By the cell's stress and the host's bulk modulus, each atom of Si would shrink the crystal by 3.5 Å³, or 24% of a mean atom's volume. This state has no moments, and no run started with one on the solute.", "On Al2 the Si would change the volume by −2.8 Å³, and has 1 Fe at 2.32 Å and 8 Al at 2.56 to 2.85 Å. On Al3 it would change the volume by −2.8 Å³, and has 2 Fe at 2.42 to 2.53 Å and 9 Al at 2.65 to 2.91 Å. On Fe it would change the volume by +11.0 Å³, and has 10 Al at 2.52 to 2.76 Å.", "No site between the atoms was calculated. Each cell was relaxed again after the Si had been pushed 0.3 Å off its place, so that no symmetry could hold it. That gained no more than 0.02 eV. A lower form may still have been missed. Zero-point motion and the entropy of vibrations are left out."]}, "run_times": {"this_property": ["Choice of a supercell: 4 s on 16 vCPUs (AMD EPYC).", "r²SCAN single point (14 atoms, 768 k-points): 10 s on 16 vCPUs (AMD EPYC).", "r²SCAN single point, 10 runs: from 8 s (14 atoms, 768 k-points) to 76 s (56 atoms, 192 k-points) on 16 vCPUs (AMD EPYC), summing to 8.1 min.", "r²SCAN relaxation in a fixed cell, 12 runs (56 atoms, 3×3×3 k-mesh): from 20 s (4 steps) to 35 s (6 steps) on 16 vCPUs (AMD EPYC), summing to 5.6 min.", "Together these used 3.7 vCPU-hours.", "Its runs, timed or not, include those on the perfect crystal, but not any shared ones behind its elements' energies and its competing phases."]}}